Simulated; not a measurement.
{"formula": "C20H20N2NiO10", "space_group": "P-1", "property": "refractive index and optical absorption", "method": {"name": "r²SCAN+rVV10 by independent particles, moved to HSE06's gap, without excitons, local fields, phonons or spin–orbit coupling", "program": "dft", "known_error": "We have no test on magnets, and in our tests on 54 other crystals with direct gaps over 1.2 eV, it missed the refractive index measured below the gap by 3% on average."}, "notes": ["In a magnet one shift for all transitions is crude, and those within an ion's own shell, which colour many such crystals, are missing.", "The onsets share the error of HSE06's gap. In our tests on 44 magnetic insulators of 3d metals, HSE06 missed the measured gap, mostly an edge of absorption, by 0.7 eV on average, and was usually too wide.", "Coordinates of k are in the reciprocal axes of the conventional cell.", "The remaining notes are on the crystal's structure and ground state.", "Without a U, the gap in r²SCAN+rVV10 of a compound with moments on an open d shell can be several times too narrow.", "r²SCAN+rVV10 can choose the wrong magnetic order, or give one to a crystal that really has none."], "caution": "The crystal's structure or ground state is in some doubt; see the notes after the results.", "structure": {"cell": {"a": 7.017, "b": 8.394, "c": 9.081, "alpha": 108.56, "beta": 109.68, "gamma": 91.56}, "sites": [["N", "2i", 0.2154, 0.4936, 0.3347], ["H", "2i", 0.0728, 0.2765, 0.9461], ["H", "2i", 0.1525, 0.9021, 0.4556], ["H", "2i", 0.2094, 0.3976, 0.2291], ["H", "2i", 0.2551, 0.1686, 0.9608], ["H", "2i", 0.2354, 0.8477, 0.1784], ["H", "2i", 0.3081, 0.2033, 0.3725], ["H", "2i", 0.3149, 0.653, 0.8867], ["H", "2i", 0.3975, 0.9662, 0.1566], ["H", "2i", 0.3964, 0.1479, 0.637], ["H", "2i", 0.3974, 0.3708, 0.8928], ["Ni", "1a", 0, 0, 0], ["C", "2i", 0.1764, 0.6462, 0.3191], ["C", "2i", 0.1849, 0.7803, 0.4674], ["C", "2i", 0.2182, 0.8915, 0.7654], ["C", "2i", 0.227, 0.7535, 0.6148], ["C", "2i", 0.265, 0.4614, 0.4809], ["C", "2i", 0.269, 0.5913, 0.6266], ["C", "2i", 0.3119, 0.3016, 0.4851], ["C", "2i", 0.3166, 0.5554, 0.7752], ["C", "2i", 0.3594, 0.2712, 0.6327], ["C", "2i", 0.3609, 0.3974, 0.7781], ["O", "2i", 0.0717, 0.8605, 0.807], ["O", "2i", 0.1376, 0.6627, 0.1793], ["O", "2i", 0.1632, 0.2219, 0.0186], ["O", "2i", 0.2622, 0.958, 0.1659], ["O", "2i", 0.3497, 0.0236, 0.8358]], "relaxed_in": "r²SCAN+rVV10", "starting_structure": "a measured one from the Crystallography Open Database"}, "values": {"refractive_index_at_long_wavelengths": 1.82, "electronic_permittivity": 3.31, "refractive_index_at_589_nm": 1.88, "refractive_index_at_589_nm_by_polarisation": {"at 22° from a": 1.59, "at 51° from b": 1.89, "at 33° from c": 2.12}, "birefringence_at_long_wavelengths": 0.444, "birefringence_at_589_nm": 0.529, "abbe_number": 17, "onset_of_direct_absorption_at_1_per_μm_eV": 3.72, "onset_above_band_gap_eV": 0.05, "onset_of_direct_absorption_at_10_per_μm_eV": 4.0, "direct_absorption_at_589_nm_per_μm": 0, "efficiency_of_an_ideal_solar_cell_0.5_μm_thick_by_direct_absorption_percent": 0.5}, "ground_state": {"method": "r²SCAN+rVV10", "program": "dft", "energy_above_hull_meV_per_atom": 135, "magnetic_order": "ferromagnetic", "kind_of_order_is_decided_in_this_method": false}, "notes_on_the_results": {"notes": ["Every transition is moved up by 0.94 eV, which makes the least direct gap 3.67 eV, as in HSE06. That is also its band gap, to within 0.02 eV.", "The transition across r²SCAN+rVV10's least direct gap, at the zone-boundary point k = (0, 0.5, 0), is forbidden or nearly so: its Kane energy 2|p|²/m is under 0.01 eV. The first transition at that point whose mean Kane energy is 1 eV or more lies 0.35 eV higher.", "Some polarisation reaches 1 per μm at 3.69 eV, and at 4.23 eV all of them do, a spread of 0.53 eV. The first polarisation lies at 28° from c and the last at 43° from a, 79° apart.", "Up to 11 eV, the mean ε₂, smoothed by 0.1 eV, has peaks of 5.6 at 4.6 eV, 5.6 at 5.6 eV and 1.8 at 8.2 eV.", "The remaining notes are on the crystal's structure and ground state.", "The magnetic order is undecided, since the lowest states are too close to rank with confidence. The spins lie 7.0 Å or more apart and hardly couple, so they would be paramagnetic at all but the lowest temperatures."]}, "run_times": {"this_property": ["HSE06 single point with band energies (53 atoms, 18 k-points, bands at 6 k-points, spin-polarised): 77 s on 16 vCPUs (Intel Xeon).", "r²SCAN+rVV10 single point with independent-particle optics (53 atoms, 96 k-points, 48-point k-mesh for the optics, 220 bands, k·p interpolation between the k-points, spin-polarised): 2.1 min on 16 vCPUs (Intel Xeon).", "r²SCAN+rVV10 single point with independent-particle optics (53 atoms, 96 k-points, 1 k-point for the optics, 77 empty bands, spin-polarised): 83 s on 16 vCPUs (AMD EPYC).", "Together these used 76 vCPU-minutes."]}}